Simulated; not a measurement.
{"formula": "TaNb9", "space_group": "P4/mmm", "property": "electric field gradients and quadrupole couplings", "method": {"name": "r²SCAN", "program": "dft", "known_error": "In our tests on 74 crystals, 83 quadrupole couplings of various elements lay typically 10% from the measured ones, and within 25% four times in five, though small ones can be far off."}, "notes": ["Spin–orbit coupling is left out, which can move the gradients at and beside Ta. In our tests it moved some heavy elements' by next to nothing, and Bi's in Bi₂Se₃ by over half."], "caution": "Some of these results are doubtful; see the notes after them.", "structure": {"cell": {"a": 3.301, "c": 16.536}, "sites": [["Ta", "1a", 0, 0, 0], ["Nb", "1d", 0.5, 0.5, 0.5], ["Nb", "2g", 0, 0, 0.1999], ["Nb", "2g", 0, 0, 0.4], ["Nb", "2h", 0.5, 0.5, 0.1006], ["Nb", "2h", 0.5, 0.5, 0.3]], "relaxed_in": "r²SCAN", "starting_structure": "a guess, made by putting other elements into another crystal's structure, and relaxing or resizing it with learned potentials"}, "values": {"sites": null}, "ground_state": {"method": "r²SCAN", "program": "dft", "energy_above_hull_meV_per_atom": 2, "magnetic_order": "none"}, "notes_on_the_results": {"notes": ["The gradients are for atoms at rest. Vzz is the tensor's principal value of largest size, in 10²¹ V/m², and η its asymmetry. C_Q is the size of eQVzz/h, for ⁹³Nb, which has spin 9/2 and Q = −320 mb (Stone, IAEA, INDC(NDS)-0833, 2021). A site's number counts its element's sites in the structure's order. None is given as a value, since a gradient at Nb didn't settle.", "The gradient at Nb1 didn't settle, since its Vzz of about −0.08 changes by 0.07 on a coarser mesh of k-points.", "At Nb2, Vzz = −0.61 along c and η = 0, so ⁹³Nb has C_Q = 4.69 MHz and its highest NQR line at 0.782 MHz. A coarser mesh of k-points changes it by 11%.", "The gradient at Nb3 didn't settle, since its Vzz of about +0.05 changes by 0.09 on a coarser mesh of k-points.", "The gradient at Nb4 didn't settle, since its Vzz of about +0.17 changes by 0.08 on a coarser mesh of k-points.", "At Nb5, Vzz = −0.069 along c and η = 0, so ⁹³Nb has C_Q = 0.536 MHz and its highest NQR line at 0.089 MHz.", "By Löwdin's projections, Nb2's d orbitals hold 4.36 electrons, and dxy + dx²−y² − (dxz + dyz)/2 − dz² is +0.02, with z along the axis of Vzz; Nb5's d orbitals hold 4.34 electrons, and dxy + dx²−y² − (dxz + dyz)/2 − dz² is 0.00, with z along the axis of Vzz. These counts move charge from anions to cations, so they compare only between sites with like neighbours, and to about 0.03 electron. A positive imbalance makes Vzz more positive, but uneven p orbitals, which aren't counted, often outweigh it.", "Vzz at other sites: Ta +2.07.", "At another element's site that isn't called unsure, a coarser mesh of k-points may change the gradient by up to a quarter, or by 0.04 × 10²¹ V/m² where it is small."]}, "run_times": {"this_property": ["r²SCAN single point with electric field gradients (10 atoms, 2,352 k-points): 12 s on 16 vCPUs (AMD EPYC).", "r²SCAN single point with electric field gradients (10 atoms, 1,024 k-points): 25 s on 4 vCPUs (AMD EPYC).", "r²SCAN single point (10 atoms, 484 k-points): 20 s on 4 vCPUs (AMD EPYC).", "Together these used 6.2 vCPU-minutes."]}}